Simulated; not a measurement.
{"formula": "SrCu2(BO3)2", "space_group": "I-42m", "property": "Bader charges", "method": {"name": "r²SCAN+U (U = 3 eV on Cu), with Bader's analysis of the density", "program": "our DFT code", "known_error": "In our tests on over 100 crystals, our DFT code's and VASP's mean charges of an element differed by 0.01 e in the median, and by about 0.3 e at most, in perchlorates, where our DFT code's match a calculation with all the electrons."}, "notes": ["A Bader charge is not an oxidation state: in a salt it's usually smaller, and in an alloy it also counts how the atoms share the space.", "Our own script averages the atoms' charges, and gives any maximum of the density on a bond between two like atoms of a non-metal or metalloid to those atoms.", "The remaining notes are on the crystal's structure and ground state.", "In our tests on ten oxides and oxychlorides of divalent Cu, the gap in r²SCAN with a U missed measured ones by 0.4 eV on average, and was from 1.0 too narrow to 0.4 too wide.", "r²SCAN+U can choose the wrong magnetic order, or give one to a crystal that really has none."], "structure": {"cell": {"a": 8.988, "c": 6.691}, "sites": [["Sr", "4c", 0, 0.5, 0], ["Cu", "8i", 0.1141, 0.1141, 0.2088], ["B", "8i", 0.2054, 0.2054, 0.7619], ["O", "8i", 0.1004, 0.1004, 0.805], ["O", "16j", 0.1456, 0.3276, 0.2421]], "relaxed_in": "r²SCAN+U (U = 3 eV on Cu)", "starting_structure": "a calculated one from the Materials Project"}, "values": {"mean_charges_e": {"Sr": 1.69, "Cu": 1.19, "B": 2.41, "O": -1.48}, "mean_basin_volumes_Å3": {"Sr": 16.8, "Cu": 12.3, "B": 1.6, "O": 15.1}}, "ground_state": {"method": "r²SCAN+U", "program": "our DFT code", "energy_above_hull_meV_per_atom": 23, "magnetic_order": "antiferromagnetic"}, "notes_on_the_results": {"notes": ["The remaining notes are on the crystal's structure and ground state.", "The crystal's relaxation began in space group I4cm with 22 atoms in the primitive cell, and didn't keep that symmetry."]}, "run_times": {"this_property": ["Our DFT code, r²SCAN+U single point with Bader charges (44 atoms, 96 k-points, spin-polarised): 4.3 min on 16 vCPUs (AMD EPYC)."]}}